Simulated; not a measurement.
{"series": "Ions by the loss of X from W(OH)X, in the gas", "what_changes": "the ligand X", "about": "These values are gathered from the members' own records, and the series may have further members that aren't given here. A pair of members is compared in the methods that have both. The methods disagree on it if two put it in opposite orders, each by more than any stated margin, and it's otherwise too close to tell if one is within that margin. Signs are counted likewise. A percentage is null where the mean size is within the margin. Agreement between methods doesn't show that they're right.", "quantities": [{"quantity": "the threshold at 0 K of dissociative attachment, with the electron on what is lost, in eV", "methods_and_checks": ["A threshold is the least energy that an electron has to bring for the parts at rest, with no barrier or resonance calculated, and a negative one means that the step gives out energy. Single points in PySCF, in a triple-zeta basis with diffuse functions (quadruple zeta for CCSD(T)), on ωB97X-D3(BJ) structures, with a shared spin–orbit shift and, unless the value is vertical, zero-point energy. A member may never have been made. Each ion has the lowest form that any start reached. Other isomers weren't searched for, and may lie lower. Thresholds of attachment aren't checked against measurements."], "members": [{"member": "e⁻ + WF(OH) → W(OH) + F⁻ (X = F)", "note": "The methods disagree on the spin of WF(OH): the singlet is lower in r²SCAN-D4, by up to 0.12 eV. The relaxed WF(OH) is taken as the triplet in every method. The methods disagree on the spin of W(OH): the sextet is lower in PBE0-D3(BJ) and r²SCAN-D4, by up to 0.45 eV. The relaxed W(OH) is taken as the quartet in every method.", "ωB97M-V": 3.06, "PBE0-D3(BJ)": 3.01, "r²SCAN-D4": 3.06, "B2GP-PLYP-D3(BJ)": 3.07, "CCSD(T)": 2.94}, {"member": "e⁻ + WCl(OH) → W(OH) + Cl⁻ (X = Cl)", "note": "The methods disagree on the spin of WCl(OH): the quintet is lower in PBE0-D3(BJ) and r²SCAN-D4, by up to 0.24 eV. The relaxed WCl(OH) is taken as the triplet in every method. The methods disagree on the spin of WCl(OH): the singlet is lower in r²SCAN-D4, by up to 0.13 eV. The relaxed WCl(OH) is taken as the triplet in every method. Its own record has more doubts.", "ωB97M-V": 1.33, "PBE0-D3(BJ)": 1.32, "r²SCAN-D4": 1.29, "B2GP-PLYP-D3(BJ)": 1.45, "CCSD(T)": 1.25}, {"member": "e⁻ + W(OH)2 → W(OH) + OH⁻ (X = OH, hydroxo)", "note": "The methods disagree on the spin of W(OH)2: the singlet is lower in r²SCAN-D4, by up to 0.12 eV. The relaxed W(OH)2 is taken as the triplet in every method. The methods disagree on the spin of W(OH): the sextet is lower in PBE0-D3(BJ) and r²SCAN-D4, by up to 0.45 eV. The relaxed W(OH) is taken as the quartet in every method.", "ωB97M-V": 3.73, "PBE0-D3(BJ)": 3.72, "r²SCAN-D4": 3.71, "B2GP-PLYP-D3(BJ)": 3.78, "CCSD(T)": 3.57}], "agreement": {"margin": 0.05, "all methods": {"on_each_member's_sign": {"agree": 3, "disagree": 0}, "on_each_pair's_order": {"agree": 3, "disagree": 0}}, "PBE0-D3(BJ) against ωB97M-V": {"on_each_member's_sign": {"agree": 3, "disagree": 0}, "on_each_pair's_order": {"agree": 3, "disagree": 0}, "mean_difference": -0.0233, "mean_absolute_difference_as_percent_of_the_mean_size": 0.9, "mean_absolute_difference_in_changes_between_members_as_percent_of_their_mean_size": 1.7}, "r²SCAN-D4 against ωB97M-V": {"on_each_member's_sign": {"agree": 3, "disagree": 0}, "on_each_pair's_order": {"agree": 3, "disagree": 0}, "mean_difference": -0.02, "mean_absolute_difference_as_percent_of_the_mean_size": 0.7, "mean_absolute_difference_in_changes_between_members_as_percent_of_their_mean_size": 1.7}, "B2GP-PLYP-D3(BJ) against ωB97M-V": {"on_each_member's_sign": {"agree": 3, "disagree": 0}, "on_each_pair's_order": {"agree": 3, "disagree": 0}, "mean_difference": 0.06, "mean_absolute_difference_as_percent_of_the_mean_size": 2.2, "mean_absolute_difference_in_changes_between_members_as_percent_of_their_mean_size": 4.6}, "CCSD(T) against ωB97M-V": {"on_each_member's_sign": {"agree": 3, "disagree": 0}, "on_each_pair's_order": {"agree": 3, "disagree": 0}, "mean_difference": -0.12, "mean_absolute_difference_as_percent_of_the_mean_size": 4.4, "mean_absolute_difference_in_changes_between_members_as_percent_of_their_mean_size": 3.3}}}, {"quantity": "the threshold at 0 K of dissociative ionisation, in eV", "methods_and_checks": ["A threshold is the least energy that an electron has to bring for the parts at rest, with no barrier or resonance calculated, and a negative one means that the step gives out energy. Single points in PySCF, in a triple-zeta basis with diffuse functions (quadruple zeta for CCSD(T)), on ωB97X-D3(BJ) structures, with a shared spin–orbit shift and, unless the value is vertical, zero-point energy. A member may never have been made. Each ion has the lowest form that any start reached. Other isomers weren't searched for, and may lie lower. The check that follows covers only the members that are marked as within it. On 16 measured thresholds of dissociative ionisation (of halomethanes, three hydrides and three carbonyls), ωB97M-V is off by a mean of 0.25 eV (2.1%), which passes the limit of 3% that was set beforehand, as do its trends."], "members": [{"member": "e⁻ + WF(OH) → W(OH)⁺ + F + 2 e⁻ (X = F)", "note": "The methods disagree on the spin of WF(OH): the singlet is lower in r²SCAN-D4, by up to 0.12 eV. The relaxed WF(OH) is taken as the triplet in every method.", "ωB97M-V": 13.9, "PBE0-D3(BJ)": 13.38, "r²SCAN-D4": 13.38, "B2GP-PLYP-D3(BJ)": 13.77, "CCSD(T)": 13.71}, {"member": "e⁻ + WCl(OH) → W(OH)⁺ + Cl + 2 e⁻ (X = Cl)", "note": "The methods disagree on the spin of WCl(OH): the quintet is lower in PBE0-D3(BJ) and r²SCAN-D4, by up to 0.24 eV. The relaxed WCl(OH) is taken as the triplet in every method. The methods disagree on the spin of WCl(OH): the singlet is lower in r²SCAN-D4, by up to 0.13 eV. The relaxed WCl(OH) is taken as the triplet in every method.", "ωB97M-V": 12.42, "PBE0-D3(BJ)": 11.99, "r²SCAN-D4": 11.89, "B2GP-PLYP-D3(BJ)": 12.3, "CCSD(T)": 12.2}, {"member": "e⁻ + W(OH)2 → W(OH)⁺ + OH + 2 e⁻ (X = OH, hydroxo)", "note": "The methods disagree on the spin of W(OH)2: the singlet is lower in r²SCAN-D4, by up to 0.12 eV. The relaxed W(OH)2 is taken as the triplet in every method.", "ωB97M-V": 12.94, "PBE0-D3(BJ)": 12.45, "r²SCAN-D4": 12.35, "B2GP-PLYP-D3(BJ)": 12.86, "CCSD(T)": 12.78}], "agreement": {"margin": 0.05, "all methods": {"on_each_member's_sign": {"agree": 3, "disagree": 0}, "on_each_pair's_order": {"agree": 3, "disagree": 0}}, "PBE0-D3(BJ) against ωB97M-V": {"on_each_member's_sign": {"agree": 3, "disagree": 0}, "on_each_pair's_order": {"agree": 3, "disagree": 0}, "mean_difference": -0.48, "mean_absolute_difference_as_percent_of_the_mean_size": 3.7, "mean_absolute_difference_in_changes_between_members_as_percent_of_their_mean_size": 6.1}, "r²SCAN-D4 against ωB97M-V": {"on_each_member's_sign": {"agree": 3, "disagree": 0}, "on_each_pair's_order": {"agree": 3, "disagree": 0}, "mean_difference": -0.547, "mean_absolute_difference_as_percent_of_the_mean_size": 4.2, "mean_absolute_difference_in_changes_between_members_as_percent_of_their_mean_size": 4.7}, "B2GP-PLYP-D3(BJ) against ωB97M-V": {"on_each_member's_sign": {"agree": 3, "disagree": 0}, "on_each_pair's_order": {"agree": 3, "disagree": 0}, "mean_difference": -0.11, "mean_absolute_difference_as_percent_of_the_mean_size": 0.8, "mean_absolute_difference_in_changes_between_members_as_percent_of_their_mean_size": 3.4}, "CCSD(T) against ωB97M-V": {"on_each_member's_sign": {"agree": 3, "disagree": 0}, "on_each_pair's_order": {"agree": 3, "disagree": 0}, "mean_difference": -0.19, "mean_absolute_difference_as_percent_of_the_mean_size": 1.5, "mean_absolute_difference_in_changes_between_members_as_percent_of_their_mean_size": 4.1}}}, {"quantity": "the threshold at 0 K of dissociative attachment, with the electron on what remains, in eV", "methods_and_checks": ["A threshold is the least energy that an electron has to bring for the parts at rest, with no barrier or resonance calculated, and a negative one means that the step gives out energy. Single points in PySCF, in a triple-zeta basis with diffuse functions (quadruple zeta for CCSD(T)), on ωB97X-D3(BJ) structures, with a shared spin–orbit shift and, unless the value is vertical, zero-point energy. A member may never have been made. Each ion has the lowest form that any start reached. Other isomers weren't searched for, and may lie lower. Thresholds of attachment aren't checked against measurements."], "members": [{"member": "e⁻ + WF(OH) → W(OH)⁻ + F (X = F)", "note": "The methods disagree on the spin of WF(OH): the singlet is lower in r²SCAN-D4, by up to 0.12 eV. The relaxed WF(OH) is taken as the triplet in every method.", "ωB97M-V": 5.57, "PBE0-D3(BJ)": 5.3, "r²SCAN-D4": 5.34, "B2GP-PLYP-D3(BJ)": 5.64, "CCSD(T)": 5.37}, {"member": "e⁻ + WCl(OH) → W(OH)⁻ + Cl (X = Cl)", "note": "The methods disagree on the spin of WCl(OH): the quintet is lower in PBE0-D3(BJ) and r²SCAN-D4, by up to 0.24 eV. The relaxed WCl(OH) is taken as the triplet in every method. The methods disagree on the spin of WCl(OH): the singlet is lower in r²SCAN-D4, by up to 0.13 eV. The relaxed WCl(OH) is taken as the triplet in every method.", "ωB97M-V": 4.09, "PBE0-D3(BJ)": 3.9, "r²SCAN-D4": 3.85, "B2GP-PLYP-D3(BJ)": 4.17, "CCSD(T)": 3.85}, {"member": "e⁻ + W(OH)2 → W(OH)⁻ + OH (X = OH, hydroxo)", "note": "The methods disagree on the spin of W(OH)2: the singlet is lower in r²SCAN-D4, by up to 0.12 eV. The relaxed W(OH)2 is taken as the triplet in every method.", "ωB97M-V": 4.61, "PBE0-D3(BJ)": 4.37, "r²SCAN-D4": 4.31, "B2GP-PLYP-D3(BJ)": 4.73, "CCSD(T)": 4.44}], "agreement": {"margin": 0.05, "all methods": {"on_each_member's_sign": {"agree": 3, "disagree": 0}, "on_each_pair's_order": {"agree": 3, "disagree": 0}}, "PBE0-D3(BJ) against ωB97M-V": {"on_each_member's_sign": {"agree": 3, "disagree": 0}, "on_each_pair's_order": {"agree": 3, "disagree": 0}, "mean_difference": -0.233, "mean_absolute_difference_as_percent_of_the_mean_size": 4.9, "mean_absolute_difference_in_changes_between_members_as_percent_of_their_mean_size": 5.4}, "r²SCAN-D4 against ωB97M-V": {"on_each_member's_sign": {"agree": 3, "disagree": 0}, "on_each_pair's_order": {"agree": 3, "disagree": 0}, "mean_difference": -0.257, "mean_absolute_difference_as_percent_of_the_mean_size": 5.4, "mean_absolute_difference_in_changes_between_members_as_percent_of_their_mean_size": 4.7}, "B2GP-PLYP-D3(BJ) against ωB97M-V": {"on_each_member's_sign": {"agree": 3, "disagree": 0}, "on_each_pair's_order": {"agree": 3, "disagree": 0}, "mean_difference": 0.09, "mean_absolute_difference_as_percent_of_the_mean_size": 1.9, "mean_absolute_difference_in_changes_between_members_as_percent_of_their_mean_size": 3.4}, "CCSD(T) against ωB97M-V": {"on_each_member's_sign": {"agree": 3, "disagree": 0}, "on_each_pair's_order": {"agree": 3, "disagree": 0}, "mean_difference": -0.203, "mean_absolute_difference_as_percent_of_the_mean_size": 4.3, "mean_absolute_difference_in_changes_between_members_as_percent_of_their_mean_size": 4.7}}}]}